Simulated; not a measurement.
{"capacitor": "A film of polar (Pca2₁) HfO₂ (001), 8 cation planes thick, at the polar bulk's lattice, between W-ended WN(0001) electrodes", "model": "It's a periodic stack at 0 K, which starts as one domain with abrupt, coherent interfaces, though the search may move their outermost anions. One slab of the electrode joins the film's top to the next image's bottom, which shorts the capacitor. The cell's area is 78.5 Å², each plane has 6 of the film's cations, and the electrodes are strained onto it. Unless a change is named, the film starts stoichiometric, with each face ending in half of a plane of O, one for each outermost cation. Polarisation is counted from the cubic fluorite's, with every O kept between its two planes of cations.", "method": "Plane-wave PAW DFT in VASP 6.6.1 at 520 eV, with 2 irreducible k-points, Gaussian smearing of 0.15 eV and no spin. For each face the learned potential PET-MAD proposed structures, from a basin-hopping search of the registry and the outermost atoms' places, at one orientation of the electrode. Where it found several low ones, they were ranked by three DFT steps each, in a film of 6 cation planes whose middle was held as in the bulk. The whole stack's atoms and its third cell vector were then relaxed in r²SCAN+rVV10, with PET-MAD proposing the steps. Every other method is a single point on that structure. A barrier is the distance from the Fermi level to the film's band edge, extrapolated to its outermost cations along the straight line of the electrostatic potential at its middle's atoms, whose slope is the field. In a polar (001) fluorite that line is fitted with a tail from each face, which falls to 31% a plane, so its field is the one that the middle would have without the faces' distortions. r²SCAN+rVV10's edges are those of a crystal that repeats the film's middle, on a Γ-centred mesh and without spin–orbit coupling. Each other method's edges are those, moved by its difference from r²SCAN+rVV10 in the bulk. r²SCAN+rVV10, PBEsol, LDA and RPBE, whose gaps are too small, are each self-consistent in the whole stack, as is TASK, whose gap is wider. The values with HSE06's edges keep r²SCAN+rVV10's potential and Fermi level in the stack. The polarisation is the Berry phase of the crystal that repeats the middle, and the displacement field adds the electrons' response to the film's field, by PBEsol's optical permittivity. A layer's offset is null where it lacks a fifth or more of the bulk's anions. A contact is a pair within 1.2 times the sum of its covalent radii, and isn't a bond where anions lie between two metals.", "known_errors": "These ideal interfaces miss our marks against measured ones, which are rough, oxidised and full of defects. Our 52 barriers with HSE06's edges are a mean of 0.6 eV (28%) off, counting three that we couldn't calculate as wholly wrong, and their changes between electrodes 0.47 eV (94%), with 71% of signs right. In GaN the Fermi level always came out too near the valence band, by up to 1.2 eV. In our own tests, HSE06 in the whole stack differed from its edges alone by a mean of 0.15 eV, and by up to 0.7 (25%). An electrode twice as thick moved two stacks' barriers by up to 0.07 eV (3%), and Quantum ESPRESSO matched VASP's PBEsol barriers to a mean of 0.01 eV (under 1%). The barriers' changes on switching also miss our mark. Eight are a mean of 0.7 eV (130%) from measured ones, which is worse than guessing no change. SrRuO₃'s screening length on BaTiO₃ is 2.1 and 3.4 times two measured ones. An electrode twice as thick moved two stacks' changes by 0.05 eV (14 and 10%). Faces of nearly the same energy can have very different barriers, and the search can miss a lower one. Between HfO₂, Hf₀.₅Zr₀.₅O₂ and ZrO₂ on one electrode, beyond the usual shift between those films, 30% of the barriers differed by over 0.25 eV (14% of their mean), and the worst by 2.5 eV, which can reverse the change on switching. So such a difference may come from the face that was found, and not from the film or electrode.", "numerical_checks": "The relaxation took 16 DFT points, and left a largest force of 0.031 eV/Å. With the faces' tails fitted, r²SCAN+rVV10's voltage across the film, as the top's barrier less the bottom's, is 0.51 V, where a plain line gives 0.41. A single point with spin kept some moments, but changed the energy by under 0.005 eV a cell, which is too little to tell whether the stack is magnetic. A finer k-mesh moves PBEsol's barriers by up to 0.014 eV (0.3% of its gap), and the voltage across the film from 0.479 to 0.498 V (by 4%).", "doubts": ["The electrode is strained by up to 6.7%."], "the_film's_bulk": {"lattice": "stress-free", "atoms_in_its_cell": 12, "that_cell's_r²SCAN+rVV10_edges_A": [5.221, 5.012, 5.035], "angles_deg": [90.0, 90.0, 90.0], "gaps_eV": {"r²SCAN+rVV10": 4.95, "PBEsol": 4.36, "LDA": 4.28, "RPBE": 4.54, "TASK": 5.82, "HSE06": 6.12}, "the_polar_phase's_r²SCAN+rVV10_polarisation_across_the_film_uC_per_cm2": 54.8, "its_PBEsol_optical_permittivity": 5.0}, "the_electrodes": {"crystal": "NiAs-type WN", "face": "W-ended WN(0001)", "r²SCAN+rVV10_bulk_a_b_c_A": [2.826, 2.826, 5.783], "principal_strains_to_fit_the_film_percent": [6.7, 6.4], "atomic_planes": 9, "atoms_in_its_first_plane": {"W": 10}}, "on_switching": {"about": "The downward state is the upward one inverted. Each polarity has its own lowest interfaces, so these include any change in their bonding or registry, which a real electrode may not follow. The effective screening length is ε₀ times the barrier's change over the displacement field's, and is negative where that bonding outweighs the imperfect screening.", "either_electrode": {"electron_barrier_with_the_polarisation_pointing_away_less_towards_it_eV": {"r²SCAN+rVV10": -0.51, "PBEsol": -0.48, "LDA": -0.48, "RPBE": -0.49, "TASK": -0.56, "the_methods_agree_in_sign": "yes", "PBEsol_on_a_finer_k-mesh": -0.5}, "r²SCAN+rVV10_effective_screening_length_A": -0.037}}, "polarised_upwards": {"outcome": "It stays polar, with 107% of the bulk's polarisation across its middle.", "between_the_outermost_cation_planes_A": 17.57, "barriers_at_the_bottom_and_top_eV": {"HSE06's edges on r²SCAN+rVV10's line-up": {"for_electrons": [2.03, 2.54], "for_holes": [4.12, 3.61]}, "r²SCAN+rVV10": {"for_electrons": [1.61, 2.11], "for_holes": [3.37, 2.86]}, "PBEsol": {"for_electrons": [1.36, 1.84], "for_holes": [3.04, 2.56]}, "LDA": {"for_electrons": [1.29, 1.77], "for_holes": [3.02, 2.54]}, "RPBE": {"for_electrons": [1.48, 1.97], "for_holes": [3.09, 2.6]}, "TASK": {"for_electrons": [2.06, 2.62], "for_holes": [3.79, 3.23]}, "PBEsol_on_a_finer_k-mesh": {"for_electrons": [1.34, 1.84], "for_holes": [3.05, 2.55]}}, "upward_field_in_the_film_MV_per_cm": {"r²SCAN+rVV10": 2.9, "PBEsol": 2.7, "LDA": 2.7, "RPBE": 2.8, "TASK": 3.2}, "r²SCAN+rVV10_in_the_middle": {"upward_polarisation_of_its_structure_at_no_field_uC_per_cm2": 58.4, "upward_displacement_field_uC_per_cm2": 59.7, "strain_across_the_film_percent": -0.1}, "r²SCAN+rVV10_cation_planes_from_the_bottom": {"height_A": [0.0, 2.49, 5.01, 7.53, 10.04, 12.56, 15.06, 17.57], "cations'_offset_above_their_layer's_anions_A": [null, 0.29, 0.3, 0.3, 0.31, 0.31, 0.31, null], "that_offset_in_the_bulk_A": [0.29, 0.29, 0.29, 0.29, 0.29, 0.29, 0.29, 0.29], "states_at_the_Fermi_level_per_eV_and_cation": [0.096, 0.0069, 0.00027, 2.2e-05, 3.2e-05, 0.00034, 0.0054, 0.13], "cations'_mean_Bader_charge_e": [2.39, 2.65, 2.65, 2.65, 2.65, 2.65, 2.65, 2.3]}, "r²SCAN+rVV10_interfaces": {"bottom": {"outermost_cations_to_the_electrode's_first_plane_A": 2.7, "that_plane's_buckling_A": 0.3, "outermost_non-metals'_heights_beyond_those_cations_A": {"O": [1.33, 1.37, 1.47, 1.48, 1.78, 1.8]}, "contacts_from_the_film_to_the_electrode": [{"pair": "O–W", "per_nm2": 22.9, "shortest_and_mean_A": [2.09, 2.2]}, {"pair": "Hf–W", "per_nm2": 26.7, "shortest_and_mean_A": [2.92, 3.36]}], "Bader_charge_of_the_electrode's_nearer_half_e_per_nm2": 3.75, "outermost_non-metals'_mean_Bader_charges_e": {"O": -1.27}, "search": "PET-MAD relaxed 192 structures, and DFT tried 4. In J/m² over the chosen one they had 0.00, 0.31, 0.16, 0.05 in r²SCAN+rVV10, roughly, and 0.00, 0.04, 0.08, 0.11 on PET-MAD."}, "top": {"outermost_cations_to_the_electrode's_first_plane_A": 2.55, "that_plane's_buckling_A": 0.28, "outermost_non-metals'_heights_beyond_those_cations_A": {"O": [0.36, 0.37, 0.46, 0.49, 0.52, 0.65]}, "contacts_from_the_film_to_the_electrode": [{"pair": "O–W", "per_nm2": 7.6, "shortest_and_mean_A": [1.98, 2.03]}, {"pair": "Hf–W", "per_nm2": 29.3, "shortest_and_mean_A": [2.81, 3.29]}], "Bader_charge_of_the_electrode's_nearer_half_e_per_nm2": -0.29, "outermost_non-metals'_mean_Bader_charges_e": {"O": -1.25}, "search": "PET-MAD relaxed 192 structures, and DFT tried 4. In J/m² over the chosen one they had 0.00, 0.10, 0.01, 0.14 in r²SCAN+rVV10, roughly, and 0.00, 0.00, 0.02, 0.06 on PET-MAD."}}, "r²SCAN+rVV10_structure": {"formula": "O96Hf48W50N40", "cell_A": [[5.221, 0.0, 0.0], [0.0, 15.035, 0.0], [-2.322, 2.183, 33.738]], "only_these_atoms_are_printed": "those from 0.7 Å inside the outermost cations' planes to 3.7 Å outside", "atoms_x_y_z_A": "W 1.66 2.51 -2.84; W 1.69 14.41 -2.81; W 1.66 11.69 -2.81; W 3.88 10.20 -2.78; W 3.78 1.08 -2.71; W 1.69 8.39 -2.69; W 3.95 12.88 -2.67; W 1.73 5.54 -2.55; W 3.95 3.94 -2.55; W 4.05 6.90 -2.54; O 0.52 0.88 -1.80; O 0.63 10.07 -1.78; O 0.72 3.80 -1.48; O 0.66 13.16 -1.47; O 3.41 8.74 -1.37; O 3.32 14.42 -1.33; Hf 4.96 5.11 -0.07; Hf 2.46 2.81 -0.05; Hf 2.37 12.71 -0.04; Hf 4.98 0.16 0.02; Hf 2.38 7.54 0.06; Hf 4.96 10.08 0.07; Hf 2.72 4.91 17.42; Hf 0.15 2.86 17.44; Hf 0.07 12.65 17.60; Hf 2.69 10.07 17.62; Hf 0.22 7.82 17.65; Hf 2.83 14.96 17.66; O 4.59 10.76 17.93; O 1.96 11.95 17.94; O 1.59 6.43 18.03; O 4.13 1.41 18.06; O 4.62 4.70 18.09; O 2.06 3.12 18.22; W 4.50 10.63 20.01; W 1.83 12.05 20.01; W 4.57 1.29 20.02; W 4.52 4.76 20.06; W 1.75 6.34 20.07; W 1.50 3.26 20.13; W 4.45 13.62 20.15; W 1.81 9.14 20.18; W 4.45 7.72 20.27; W 1.56 0.06 20.29"}}, "run_times": ["r²SCAN+rVV10 relaxation of the film's bulk crystal in VASP (12 atoms): 678 s on 32 vCPUs (AMD EPYC).", "r²SCAN+rVV10, PBEsol, LDA, RPBE, TASK band edges of the film's bulk crystal in VASP (12 atoms): 100 s on 32 vCPUs (AMD EPYC).", "HSE06 band edges of the film's bulk crystal in VASP (12 atoms): 1,671 s on 32 vCPUs (AMD EPYC).", "r²SCAN+rVV10 Berry phases and PBEsol optical permittivity of the film's bulk crystal in VASP (12 atoms): 1,045 s on 32 vCPUs (AMD EPYC).", "r²SCAN+rVV10 relaxation of an electrode's bulk crystal in VASP (4 atoms): 289 s on 16 vCPUs (Intel Xeon).", "search for an interface's structure with the learned potential PET-MAD, 2 runs (162 atoms): 1,161 to 1,203 s each on 32 vCPUs (AMD EPYC).", "first relaxation of a capacitor with the learned potential PET-MAD, 8 runs (198 to 234 atoms): 19 to 33 s each on 8 vCPUs (AMD EPYC, Intel Xeon).", "r²SCAN+rVV10 relaxation of a capacitor in VASP, with steps from PET-MAD, 8 runs (198 to 234 atoms): 2,446 to 6,872 s each on 32 vCPUs (AMD EPYC, Intel Xeon).", "r²SCAN+rVV10 relaxation of a capacitor in VASP, with no result: 607 s on 32 vCPUs (Intel Xeon).", "r²SCAN+rVV10 relaxation of a capacitor in VASP, with steps from PET-MAD (198 atoms): 1,548 s on 60 vCPUs (Intel Xeon).", "r²SCAN+rVV10 single point of a capacitor in VASP, with Bader charges by critic2 (234 atoms): 1,399 s on 32 vCPUs (Intel Xeon).", "PBEsol, LDA, RPBE single points of a capacitor in VASP (234 atoms): 2,283 s on 32 vCPUs (AMD EPYC).", "PBEsol single point of a capacitor in VASP (234 atoms): 1,838 s on 32 vCPUs (AMD EPYC).", "r²SCAN+rVV10 single point of a capacitor with spin in VASP (234 atoms): 2,506 s on 32 vCPUs (Intel Xeon).", "TASK single point of a capacitor in VASP (234 atoms): 2,524 s on 32 vCPUs (AMD EPYC).", "r²SCAN+rVV10 band edges and Berry phase of a crystal that repeats the film's middle in VASP (12 atoms): 78 s on 32 vCPUs (Intel Xeon)."]}